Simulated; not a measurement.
{"formula": "KAlMo2O8", "space_group": "P-3m1", "property": "refractive index and optical absorption", "method": {"name": "r²SCAN by independent particles, moved to HSE06's gap, without excitons, local fields, phonons or spin–orbit coupling", "program": "dft", "known_error": "In our tests on 54 crystals with direct gaps over 1.2 eV, it missed the refractive index measured below the gap by 3% on average, while Abbe numbers were about a quarter too high, and absorption near the edge was often only half the measured."}, "notes": ["The onsets share the error of HSE06's gap. In our tests on 35 oxides of early transition metals to which it gave over 4 eV, HSE06's gap was always wider than the measured one, mostly an edge of absorption, by 1.0 eV on average.", "The remaining notes are on the crystal's structure and ground state.", "In a wide-gap oxide of Ti, V, Nb, Ta, Mo or W, the gap in r²SCAN is typically 0 to 15% below the measured edge of absorption, by our tests."], "values": {"refractive_index_at_long_wavelengths": 1.86, "electronic_permittivity": 3.44, "refractive_index_at_589_nm": 1.9, "refractive_index_at_589_nm_by_polarisation": {"across c": 1.88, "along c": 1.92}, "birefringence_at_long_wavelengths": 0.042, "birefringence_at_589_nm": 0.044, "abbe_number": 30, "onset_of_direct_absorption_at_1_per_μm_eV": 5.55, "onset_above_band_gap_eV": 0.12, "onset_of_direct_absorption_at_10_per_μm_eV": 5.69, "direct_absorption_at_589_nm_per_μm": 0, "efficiency_of_an_ideal_solar_cell_0.5_μm_thick_by_direct_absorption_percent": 0.0}, "structure": {"cell": {"a": 5.554, "c": 7.024}, "sites": [["K", "1a", 0, 0, 0], ["Al", "1b", 0, 0, 0.5], ["Mo", "2d", "1/3", "2/3", 0.2618], ["O", "2d", "1/3", "2/3", 0.0166], ["O", "6i", 0.158, 0.842, 0.341]], "relaxed_in": "r²SCAN", "starting_structure": "a calculated one from the Materials Project"}, "ground_state": {"method": "r²SCAN", "program": "dft", "energy_above_hull_meV_per_atom": 0, "magnetic_order": "none"}, "notes_on_the_results": {"notes": ["Every transition is moved up by 1.07 eV, which makes the least direct gap 5.42 eV, as in HSE06. That is also its band gap.", "The transition across r²SCAN's least direct gap, at Γ, is forbidden or nearly so: its Kane energy 2|p|²/m is under 0.01 eV. The first transition at that point whose mean Kane energy is 1 eV or more lies 0.39 eV higher.", "Some polarisation reaches 1 per μm at 5.54 eV, and at 5.63 eV all of them do, a spread of 0.09 eV. By axis, it is first reached at 5.54 eV across c and 5.63 eV along c.", "Up to 12 eV, the mean ε₂, smoothed, has 5 peaks, of which the lowest in energy and the most prominent are 5.8 at 6.0 eV, 4.8 at 8.3 eV, 4.0 at 9.4 eV and 3.2 at 11.6 eV."]}, "run_times": {"this_property": ["HSE06 single point with band energies (12 atoms, 36 k-points, bands at 4 k-points): 13 s on 16 vCPUs (AMD EPYC).", "r²SCAN single point with independent-particle optics, 2 runs (12 atoms, 100 k-points): 8 s (1 k-point for the optics, 33 empty bands) and 3.1 min (50 empty bands) on 4 vCPUs (AMD EPYC).", "Together these used 16 vCPU-minutes."]}}